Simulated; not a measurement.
{"formula": "YSF", "space_group": "P6_3/mmc", "property": "Bader charges", "method": {"name": "r²SCAN, with Bader's analysis of the density", "program": "our DFT code", "known_error": "In our tests on over 100 crystals, our DFT code's and VASP's mean charges of an element differed by 0.01 e in the median, and by about 0.3 e at most, in perchlorates, where our DFT code's match a calculation with all the electrons."}, "notes": ["Sites are numbered by element in the order of the structure's list, and are given only where an element's atoms differ by 0.05 e or more.", "A Bader charge is not an oxidation state: in a salt it's usually smaller, and in an alloy it also counts how the atoms share the space.", "Our own script averages the atoms' charges, and gives any maximum of the density on a bond between two like atoms of a non-metal or metalloid to those atoms.", "The remaining notes are on the crystal's structure and ground state.", "A real form can lie above another if it is made at high pressure or temperature. DFT can also misrank two forms, as r²SCAN puts rutile above anatase, and hcp Co above bcc.", "The gap in r²SCAN is typically 20 to 30% too narrow, by our tests."], "caution": "The crystal's structure or ground state is in some doubt; see the notes after the results.", "structure": {"cell": {"a": 4.039, "c": 16.784}, "sites": [["Y", "2a", 0, 0, 0], ["Y", "2c", "1/3", "2/3", 0.25], ["S", "4f", "1/3", "2/3", 0.0861], ["F", "2b", 0, 0, 0.25], ["F", "2d", "1/3", "2/3", 0.75]], "relaxed_in": "r²SCAN", "starting_structure": "a measured one from the Crystallography Open Database"}, "values": {"mean_charges_e": {"Y": 2.2, "S": -1.38, "F": -0.82}, "charges_of_unlike_sites_e": {"Y1": 2.06, "Y2": 2.33}, "mean_basin_volumes_Å3": {"Y": 13.7, "S": 32.3, "F": 13.3}}, "ground_state": {"method": "r²SCAN", "program": "our DFT code", "energy_above_hull_meV_per_atom": 40, "magnetic_order": "none"}, "notes_on_the_results": {"notes": ["The remaining notes are on the crystal's structure and ground state.", "The crystal lies 40 meV per atom above another structure of this formula, one from the Materials Project in space group P4/nmm."]}, "run_times": {"this_property": ["Our DFT code, r²SCAN single point with Bader charges (12 atoms, 243 k-points): 9 s on 4 vCPUs (AMD EPYC)."]}}